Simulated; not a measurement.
{"material": "amorphous Sc₀.₇Zr₀.₃O₁.₆₅ on 4H-SiC", "family": "amorphous insulators on GaN and silicon carbide", "design": {"channel": "4H-SiC", "host": "Sc", "guest": "Zr", "share": 0.3, "nitrogen": 0}, "what": "one periodic stack of amorphous Sc₀.₇Zr₀.₃O₁.₆₅ and 4H-SiC(0001), with two interfaces", "formula": "Sc26Zr11C120H24O73Si120", "method": "Quenched from the melt with the learned potential PET-MAD, and partly relaxed in r²SCAN with the channel's inner planes held. The barriers use this stack's line-up, HSE06 edges for the channel, and dielectric-dependent PBE0 edges for the vibrating glass. The channel is two mirrored halves, whose backs are capped with hydrogen and face each other across a gap.", "check_against_measurements": {"summary": "Barriers for holes were compared with 18 photoemission values from three groups, mostly of simple oxides on GaN. A change of insulator within one group's values was 0.63 eV off, against 1.03 eV for predicting no change, but among the metal oxides alone it was hardly better than predicting no change. Barriers for electrons failed the same check (1.6 eV off, no better than no change), and oxynitrides, the interface's own dipole and the other properties are unchecked.", "properties": {"barrier for holes": {"bar": "missed, with an error in a change of 0.63 eV, where 0.5 was allowed and predicting no change gives 1.03", "least_change_taken_as_resolved": "0.65 eV"}}, "failed": {"barrier for electrons": "an error in a change of 1.63 eV, against a bar of 0.50 and 1.60 for predicting no change"}}, "known_limit": "Against 12 measured cases on GaN and SiC, ten of this method's conduction edges were within about 0.8 eV, as often high as low. MgO's was about 3 eV too low, and that of an oxide of Al and Ti 1.5 eV too high. So a change in the barrier for electrons between insulators was no better than predicting none.", "caveats": ["By our own rule, a cell is partly crystallised if its cations' strongest Bragg peak is over half a perfect crystal's. Glassy ones have 0.15 to 0.4 of it, and some lie between.", "The hybrid's gaps of these glasses can miss those of real films by about 2 eV either way. Silica's is 9.9 eV against a measured 8.9 (Afanas'ev and Stesmans, 2000), and MgO's barriers on GaN are 2.3 eV for holes and 0.1 for electrons, against a measured 1.2 and 2.8 (Supardan and colleagues, 2019)."], "quench_ps": 13.8, "partly_crystallised": false, "strongest_bragg_peak_of_the_cations": 0.5, "barriers_ev": {"electrons": 0.386, "holes": 2.301}, "r2scan_gap_at_one_k_point_ev": 2.774, "largest_force_left_ev_angstrom": 0.05, "structure_from_learned_potential": {"lattice_angstrom": [[9.228, 5.328, 0.0], [-9.228, 5.328, 0.0], [0.0, 0.0, 43.789]], "sites_fractional": [["Si", 0.9994, 0.5033, 0.6269], ["Si", 0.1656, 0.8405, 0.6246], ["Si", 0.0004, 0.0041, 0.6249], ["Si", 0.1666, 0.3369, 0.6269], ["Si", 0.3354, 0.6716, 0.6267], ["Si", 0.3339, 0.1719, 0.6271], ["Si", 0.4995, 0.5052, 0.6274], ["Si", 0.6696, 0.8362, 0.6243], ["Si", 0.498, 0.0019, 0.627], ["Si", 0.6688, 0.3379, 0.6273], ["Si", 0.8339, 0.6689, 0.6258], ["Si", 0.8347, 0.169, 0.6266], ["C", 0.1675, 0.6709, 0.6127], ["C", 0.3346, 0.0057, 0.6116], ["C", 0.1684, 0.1713, 0.6119], ["C", 0.3329, 0.5038, 0.6123], ["C", 0.5007, 0.8369, 0.6119], ["C", 0.5009, 0.3379, 0.613], ["C", 0.6664, 0.6674, 0.6115], ["C", 0.8344, 0.0039, 0.6108], ["C", 0.6664, 0.1685, 0.6129], ["C", 0.8341, 0.5021, 0.6117], ["C", 0.9985, 0.8364, 0.6108], ["C", 0.0005, 0.3369, 0.6122], ["Si", 0.1667, 0.667, 0.5688], ["Si", 0.3339, 0.0015, 0.5685], ["Si", 0.1673, 0.1677, 0.5686], ["Si", 0.3332, 0.5006, 0.5688], ["Si", 0.4998, 0.834, 0.5685], ["Si", 0.5001, 0.3342, 0.5691], ["Si", 0.6663, 0.6661, 0.5684], ["Si", 0.8336, 0.0009, 0.5681], ["Si", 0.6665, 0.1669, 0.5691], ["Si", 0.8333, 0.4999, 0.5686], ["Si", 0.9995, 0.8337, 0.5681], ["Si", 0.0, 0.3339, 0.5688], ["C", 0.1667, 0.5, 0.5541], ["C", 0.3333, 0.8333, 0.5541], ["C", 0.1667, 1.0, 0.5541], ["C", 0.3333, 0.3333, 0.5541], ["C", 0.5, 0.6667, 0.5541], ["C", 0.5, 0.1667, 0.5541], ["C", 0.6667, 0.5, 0.5541], ["C", 0.8333, 0.8333, 0.5541], ["C", 0.6667, 1.0, 0.5541], ["C", 0.8333, 0.3333, 0.5541], ["C", 0.0, 0.6667, 0.5541], ["C", 0.0, 0.1667, 0.5541], ["Si", 0.1667, 0.5, 0.5108], ["Si", 0.3333, 0.8333, 0.5108], ["Si", 0.1667, 1.0, 0.5108], ["Si", 0.3333, 0.3333, 0.5108], ["Si", 0.5, 0.6667, 0.5108], ["Si", 0.5, 0.1667, 0.5108], ["Si", 0.6667, 0.5, 0.5108], ["Si", 0.8333, 0.8333, 0.5108], ["Si", 0.6667, 1.0, 0.5108], ["Si", 0.8333, 0.3333, 0.5108], ["Si", 0.0, 0.6667, 0.5108], ["Si", 0.0, 0.1667, 0.5108], ["C", 0.1667, 0.6667, 0.4964], ["C", 0.3333, 0.0, 0.4964], ["C", 0.1667, 0.1667, 0.4964], ["C", 0.3333, 0.5, 0.4964], ["C", 0.5, 0.8333, 0.4964], ["C", 0.5, 0.3333, 0.4964], ["C", 0.6667, 0.6667, 0.4964], ["C", 0.8333, 0.0, 0.4964], ["C", 0.6667, 0.1667, 0.4964], ["C", 0.8333, 0.5, 0.4964], ["C", 0.0, 0.8333, 0.4964], ["C", 0.0, 0.3333, 0.4964], ["Si", 0.1667, 0.6667, 0.4533], ["Si", 0.3333, 0.0, 0.4533], ["Si", 0.1667, 0.1667, 0.4533], ["Si", 0.3333, 0.5, 0.4533], ["Si", 0.5, 0.8333, 0.4533], ["Si", 0.5, 0.3333, 0.4533], ["Si", 0.6667, 0.6667, 0.4533], ["Si", 0.8333, 0.0, 0.4533], ["Si", 0.6667, 0.1667, 0.4533], ["Si", 0.8333, 0.5, 0.4533], ["Si", 0.0, 0.8333, 0.4533], ["Si", 0.0, 0.3333, 0.4533], ["C", 1.0, 0.5, 0.4391], ["C", 0.1667, 0.8333, 0.4391], ["C", 0.0, 0.0, 0.4391], ["C", 0.1667, 0.3333, 0.4391], ["C", 0.3333, 0.6667, 0.4391], ["C", 0.3333, 0.1667, 0.4391], ["C", 0.5, 0.5, 0.4391], ["C", 0.6667, 0.8333, 0.4391], ["C", 0.5, 1.0, 0.4391], ["C", 0.6667, 0.3333, 0.4391], ["C", 0.8333, 0.6667, 0.4391], ["C", 0.8333, 0.1667, 0.4391], ["Si", 1.0, 0.5, 0.3958], ["Si", 0.1667, 0.8333, 0.3958], ["Si", 0.0, 0.0, 0.3958], ["Si", 0.1667, 0.3333, 0.3958], ["Si", 0.3333, 0.6667, 0.3958], ["Si", 0.3333, 0.1667, 0.3958], ["Si", 0.5, 0.5, 0.3958], ["Si", 0.6667, 0.8333, 0.3958], ["Si", 0.5, 1.0, 0.3958], ["Si", 0.6667, 0.3333, 0.3958], ["Si", 0.8333, 0.6667, 0.3958], ["Si", 0.8333, 0.1667, 0.3958], ["C", 0.1667, 0.6667, 0.3814], ["C", 0.3333, 0.0, 0.3814], ["C", 0.1667, 0.1667, 0.3814], ["C", 0.3333, 0.5, 0.3814], ["C", 0.5, 0.8333, 0.3814], ["C", 0.5, 0.3333, 0.3814], ["C", 0.6667, 0.6667, 0.3814], ["C", 0.8333, 0.0, 0.3814], ["C", 0.6667, 0.1667, 0.3814], ["C", 0.8333, 0.5, 0.3814], ["C", 0.0, 0.8333, 0.3814], ["C", 0.0, 0.3333, 0.3814], ["H", 0.1667, 0.6667, 0.357], ["H", 0.3333, 0.0, 0.357], ["H", 0.1667, 0.1667, 0.357], ["H", 0.3333, 0.5, 0.357], ["H", 0.5, 0.8333, 0.357], ["H", 0.5, 0.3333, 0.357], ["H", 0.6667, 0.6667, 0.357], ["H", 0.8333, 0.0, 0.357], ["H", 0.6667, 0.1667, 0.357], ["H", 0.8333, 0.5, 0.357], ["H", 0.0, 0.8333, 0.357], ["H", 0.0, 0.3333, 0.357], ["Si", 0.0059, 0.5026, 0.0011], ["Si", 0.169, 0.8356, 0.9975], ["Si", 0.9994, 0.0005, 0.9988], ["Si", 0.1631, 0.3321, 0.0001], ["Si", 0.3401, 0.6734, 0.998], ["Si", 0.3353, 0.1713, 0.0004], ["Si", 0.5003, 0.5015, 0.9992], ["Si", 0.671, 0.8389, 0.9999], ["Si", 0.5006, 0.0032, 0.9998], ["Si", 0.672, 0.3381, 0.0017], ["Si", 0.837, 0.6646, 0.9986], ["Si", 0.8334, 0.1717, 0.0005], ["C", 0.1726, 0.672, 0.0132], ["C", 0.3328, 0.0021, 0.0136], ["C", 0.1665, 0.1667, 0.0139], ["C", 0.3331, 0.5019, 0.013], ["C", 0.503, 0.8375, 0.0142], ["C", 0.5025, 0.3369, 0.0144], ["C", 0.6693, 0.6676, 0.013], ["C", 0.8368, 0.0047, 0.0142], ["C", 0.6662, 0.1684, 0.0148], ["C", 0.8381, 0.5026, 0.0151], ["C", 0.0017, 0.8345, 0.0127], ["C", 0.0011, 0.335, 0.0153], ["Si", 0.1683, 0.6682, 0.0569], ["Si", 0.3327, 0.9999, 0.0571], ["Si", 0.1662, 0.1662, 0.0573], ["Si", 0.3332, 0.5007, 0.0569], ["Si", 0.5002, 0.8339, 0.0572], ["Si", 0.5003, 0.3341, 0.0576], ["Si", 0.6672, 0.6666, 0.0568], ["Si", 0.8341, 0.0008, 0.0573], ["Si", 0.6664, 0.1665, 0.0577], ["Si", 0.8342, 0.5008, 0.0578], ["Si", 0.0004, 0.8335, 0.0567], ["Si", 0.0003, 0.3335, 0.0579], ["C", 0.1667, 0.5, 0.0718], ["C", 0.3333, 0.8333, 0.0718], ["C", 0.1667, 1.0, 0.0718], ["C", 0.3333, 0.3333, 0.0718], ["C", 0.5, 0.6667, 0.0718], ["C", 0.5, 0.1667, 0.0718], ["C", 0.6667, 0.5, 0.0718], ["C", 0.8333, 0.8333, 0.0718], ["C", 0.6667, 1.0, 0.0718], ["C", 0.8333, 0.3333, 0.0718], ["C", 0.0, 0.6667, 0.0718], ["C", 0.0, 0.1667, 0.0718], ["Si", 0.1667, 0.5, 0.115], ["Si", 0.3333, 0.8333, 0.115], ["Si", 0.1667, 1.0, 0.115], ["Si", 0.3333, 0.3333, 0.115], ["Si", 0.5, 0.6667, 0.115], ["Si", 0.5, 0.1667, 0.115], ["Si", 0.6667, 0.5, 0.115], ["Si", 0.8333, 0.8333, 0.115], ["Si", 0.6667, 1.0, 0.115], ["Si", 0.8333, 0.3333, 0.115], ["Si", 0.0, 0.6667, 0.115], ["Si", 0.0, 0.1667, 0.115], ["C", 0.1667, 0.6667, 0.1294], ["C", 0.3333, 0.0, 0.1294], ["C", 0.1667, 0.1667, 0.1294], ["C", 0.3333, 0.5, 0.1294], ["C", 0.5, 0.8333, 0.1294], ["C", 0.5, 0.3333, 0.1294], ["C", 0.6667, 0.6667, 0.1294], ["C", 0.8333, 0.0, 0.1294], ["C", 0.6667, 0.1667, 0.1294], ["C", 0.8333, 0.5, 0.1294], ["C", 0.0, 0.8333, 0.1294], ["C", 0.0, 0.3333, 0.1294], ["Si", 0.1667, 0.6667, 0.1725], ["Si", 0.3333, 0.0, 0.1725], ["Si", 0.1667, 0.1667, 0.1725], ["Si", 0.3333, 0.5, 0.1725], ["Si", 0.5, 0.8333, 0.1725], ["Si", 0.5, 0.3333, 0.1725], ["Si", 0.6667, 0.6667, 0.1725], ["Si", 0.8333, 0.0, 0.1725], ["Si", 0.6667, 0.1667, 0.1725], ["Si", 0.8333, 0.5, 0.1725], ["Si", 0.0, 0.8333, 0.1725], ["Si", 0.0, 0.3333, 0.1725], ["C", 1.0, 0.5, 0.1868], ["C", 0.1667, 0.8333, 0.1868], ["C", 0.0, 0.0, 0.1868], ["C", 0.1667, 0.3333, 0.1868], ["C", 0.3333, 0.6667, 0.1868], ["C", 0.3333, 0.1667, 0.1868], ["C", 0.5, 0.5, 0.1868], ["C", 0.6667, 0.8333, 0.1868], ["C", 0.5, 1.0, 0.1868], ["C", 0.6667, 0.3333, 0.1868], ["C", 0.8333, 0.6667, 0.1868], ["C", 0.8333, 0.1667, 0.1868], ["Si", 1.0, 0.5, 0.23], ["Si", 0.1667, 0.8333, 0.23], ["Si", 0.0, 0.0, 0.23], ["Si", 0.1667, 0.3333, 0.23], ["Si", 0.3333, 0.6667, 0.23], ["Si", 0.3333, 0.1667, 0.23], ["Si", 0.5, 0.5, 0.23], ["Si", 0.6667, 0.8333, 0.23], ["Si", 0.5, 1.0, 0.23], ["Si", 0.6667, 0.3333, 0.23], ["Si", 0.8333, 0.6667, 0.23], ["Si", 0.8333, 0.1667, 0.23], ["C", 0.1667, 0.6667, 0.2444], ["C", 0.3333, 0.0, 0.2444], ["C", 0.1667, 0.1667, 0.2444], ["C", 0.3333, 0.5, 0.2444], ["C", 0.5, 0.8333, 0.2444], ["C", 0.5, 0.3333, 0.2444], ["C", 0.6667, 0.6667, 0.2444], ["C", 0.8333, 0.0, 0.2444], ["C", 0.6667, 0.1667, 0.2444], ["C", 0.8333, 0.5, 0.2444], ["C", 0.0, 0.8333, 0.2444], ["C", 0.0, 0.3333, 0.2444], ["H", 0.1667, 0.6667, 0.2688], ["H", 0.3333, 0.0, 0.2688], ["H", 0.1667, 0.1667, 0.2688], ["H", 0.3333, 0.5, 0.2688], ["H", 0.5, 0.8333, 0.2688], ["H", 0.5, 0.3333, 0.2688], ["H", 0.6667, 0.6667, 0.2688], ["H", 0.8333, 0.0, 0.2688], ["H", 0.6667, 0.1667, 0.2688], ["H", 0.8333, 0.5, 0.2688], ["H", 0.0, 0.8333, 0.2688], ["H", 0.0, 0.3333, 0.2688], ["Sc", 0.8085, 0.0763, 0.804], ["O", 0.8399, 0.6648, 0.6628], ["O", 0.5819, 0.6468, 0.8573], ["O", 0.1654, 0.8557, 0.6618], ["O", 0.406, 0.2584, 0.9056], ["Sc", 0.5201, 0.7022, 0.6909], ["Sc", 0.7054, 0.8913, 0.8813], ["O", 0.1703, 0.8365, 0.9592], ["O", 0.1325, 0.9246, 0.8978], ["O", 0.2688, 0.9293, 0.8435], ["O", 0.6807, 0.3436, 0.964], ["O", 0.7261, 0.6578, 0.7891], ["Zr", 0.7437, 0.6142, 0.8747], ["O", 0.1209, 0.2279, 0.9052], ["O", 0.1571, 0.6105, 0.7754], ["O", 0.3673, 0.95, 0.7754], ["Zr", 0.5514, 0.9437, 0.7496], ["O", 0.3113, 0.992, 0.7164], ["O", 0.5659, 0.133, 0.8496], ["O", 0.6657, 0.877, 0.7774], ["O", 0.9514, 0.03, 0.7801], ["O", 0.565, 0.3193, 0.7746], ["O", 0.6689, 0.3373, 0.6648], ["Zr", 0.579, 0.4979, 0.7533], ["O", 0.9223, 0.6386, 0.9037], ["Sc", 0.3282, 0.3564, 0.6959], ["O", 0.905, 0.7518, 0.8497], ["O", 0.0096, 0.7903, 0.7766], ["O", 0.1474, 0.3108, 0.9627], ["O", 0.8451, 0.1662, 0.6641], ["O", 0.0005, 0.0075, 0.6622], ["Sc", 0.9502, 0.1422, 0.9359], ["Sc", 0.1799, 0.7863, 0.7564], ["Sc", 0.9965, 0.3363, 0.6934], ["O", 0.1747, 0.4057, 0.7242], ["Sc", 0.4418, 0.9528, 0.8197], ["O", 0.2034, 0.1687, 0.7216], ["Zr", 0.8667, 0.4669, 0.9326], ["O", 0.2323, 0.7033, 0.8914], ["O", 0.3675, 0.7623, 0.7312], ["Sc", 0.5456, 0.6883, 0.9355], ["O", 0.4795, 0.9968, 0.6649], ["Sc", 0.5191, 0.1807, 0.6906], ["O", 0.8426, 0.4406, 0.7926], ["O", 0.3479, 0.1917, 0.9626], ["Sc", 0.9974, 0.8314, 0.9335], ["O", 0.8524, 0.6533, 0.9612], ["O", 0.9172, 0.259, 0.7758], ["Sc", 0.7619, 0.2922, 0.7576], ["Sc", 0.298, 0.5574, 0.7547], ["Sc", 0.3729, 0.6429, 0.8706], ["O", 0.8346, 0.1834, 0.9635], ["Sc", 0.6054, 0.2967, 0.8196], ["O", 0.8149, 0.0943, 0.8969], ["Sc", 0.36, 0.1085, 0.8711], ["O", 0.5123, 0.8082, 0.9025], ["O", 0.6509, 0.8779, 0.7178], ["O", 0.4867, 0.32, 0.72], ["O", 0.6042, 0.1314, 0.7294], ["Sc", 0.3217, 0.3623, 0.8123], ["O", 0.6839, 0.3228, 0.9071], ["Sc", 0.1345, 0.9923, 0.6938], ["Zr", 0.8603, 0.8353, 0.7593], ["Sc", 0.7559, 0.2306, 0.8768], ["O", 0.0098, 0.4995, 0.964], ["Sc", 0.0644, 0.3259, 0.8745], ["O", 0.3627, 0.6929, 0.9604], ["O", 0.9931, 0.9966, 0.9602], ["O", 0.1752, 0.3855, 0.7858], ["O", 0.636, 0.1026, 0.7914], ["O", 0.3336, 0.177, 0.6654], ["Zr", 0.8903, 0.579, 0.6982], ["O", 0.7506, 0.7629, 0.9082], ["O", 0.7422, 0.9292, 0.837], ["O", 0.2243, 0.4472, 0.8455], ["O", 0.9948, 0.5016, 0.6648], ["O", 0.7304, 0.4613, 0.846], ["O", 0.453, 0.5427, 0.7862], ["O", 0.4874, 0.4977, 0.9612], ["Zr", 0.5098, 0.1875, 0.9352], ["O", 0.4352, 0.0268, 0.9052], ["Zr", 0.0829, 0.2131, 0.7542], ["O", 0.6739, 0.8429, 0.9632], ["Sc", 0.3492, 0.8354, 0.9286], ["O", 0.9504, 0.3843, 0.9006], ["O", 0.4899, 0.011, 0.9622], ["Sc", 0.3697, 0.1501, 0.7516], ["O", 0.167, 0.3399, 0.6646], ["O", 0.3481, 0.6883, 0.665], ["O", 0.2623, 0.2094, 0.779], ["O", 0.3749, 0.5204, 0.9073], ["Sc", 0.89, 0.6339, 0.8105], ["Sc", 0.2921, 0.8202, 0.6903], ["O", 0.0478, 0.6088, 0.8336], ["Zr", 0.1088, 0.7659, 0.8685], ["O", 0.764, 0.6148, 0.7307], ["Sc", 0.8343, 0.9926, 0.6913], ["O", 0.9283, 0.1594, 0.7201], ["O", 0.677, 0.8355, 0.6615], ["O", 0.4559, 0.5499, 0.725], ["O", 0.9103, 0.265, 0.8399], ["O", 0.87, 0.4019, 0.7197], ["O", 0.4358, 0.7702, 0.8304], ["Sc", 0.5988, 0.7351, 0.8142], ["O", 0.9444, 0.9074, 0.7183], ["Zr", 0.0347, 0.4425, 0.8064], ["Zr", 0.3072, 0.3412, 0.9307], ["O", 0.488, 0.515, 0.665], ["O", 0.4137, 0.2668, 0.8365], ["O", 0.0873, 0.7196, 0.7141]]}, "structure_after_r2scan": {"lattice_angstrom": [[9.228, 5.328, 0.0], [-9.228, 5.328, 0.0], [0.0, 0.0, 43.789]], "sites_fractional": [["Si", 0.9976, 0.4998, 0.6268], ["Si", 0.1639, 0.8368, 0.6245], ["Si", 0.9984, 0.0006, 0.6249], ["Si", 0.1647, 0.3335, 0.6268], ["Si", 0.3338, 0.6683, 0.6263], ["Si", 0.332, 0.1684, 0.6268], ["Si", 0.4974, 0.5013, 0.6271], ["Si", 0.6673, 0.8326, 0.6242], ["Si", 0.4958, 0.9982, 0.6267], ["Si", 0.6668, 0.3347, 0.6272], ["Si", 0.8324, 0.6658, 0.6259], ["Si", 0.8324, 0.1653, 0.6265], ["C", 0.1659, 0.6677, 0.6127], ["C", 0.3327, 0.0025, 0.6115], ["C", 0.1665, 0.1681, 0.6119], ["C", 0.3312, 0.5007, 0.6122], ["C", 0.4993, 0.834, 0.6117], ["C", 0.4994, 0.3349, 0.6129], ["C", 0.665, 0.6645, 0.6116], ["C", 0.8325, 0.0006, 0.6109], ["C", 0.6647, 0.1658, 0.6129], ["C", 0.8325, 0.4993, 0.6118], ["C", 0.9971, 0.8335, 0.6109], ["C", 0.9987, 0.3338, 0.6123], ["Si", 0.1665, 0.6664, 0.5688], ["Si", 0.3335, 0.001, 0.5684], ["Si", 0.167, 0.1671, 0.5686], ["Si", 0.3329, 0.5001, 0.5688], ["Si", 0.4996, 0.8336, 0.5684], ["Si", 0.4999, 0.3337, 0.5691], ["Si", 0.6662, 0.6656, 0.5684], ["Si", 0.8333, 0.0003, 0.5681], ["Si", 0.6662, 0.1663, 0.5691], ["Si", 0.833, 0.4994, 0.5687], ["Si", 0.9992, 0.8332, 0.5681], ["Si", 0.9997, 0.3334, 0.5688], ["C", 0.1667, 0.5, 0.5541], ["C", 0.3333, 0.8333, 0.5541], ["C", 0.1667, 1.0, 0.5541], ["C", 0.3333, 0.3333, 0.5541], ["C", 0.5, 0.6667, 0.5541], ["C", 0.5, 0.1667, 0.5541], ["C", 0.6667, 0.5, 0.5541], ["C", 0.8333, 0.8333, 0.5541], ["C", 0.6667, 1.0, 0.5541], ["C", 0.8333, 0.3333, 0.5541], ["C", 0.0, 0.6667, 0.5541], ["C", 0.0, 0.1667, 0.5541], ["Si", 0.1667, 0.5, 0.5108], ["Si", 0.3333, 0.8333, 0.5108], ["Si", 0.1667, 1.0, 0.5108], ["Si", 0.3333, 0.3333, 0.5108], ["Si", 0.5, 0.6667, 0.5108], ["Si", 0.5, 0.1667, 0.5108], ["Si", 0.6667, 0.5, 0.5108], ["Si", 0.8333, 0.8333, 0.5108], ["Si", 0.6667, 1.0, 0.5108], ["Si", 0.8333, 0.3333, 0.5108], ["Si", 0.0, 0.6667, 0.5108], ["Si", 0.0, 0.1667, 0.5108], ["C", 0.1667, 0.6667, 0.4964], ["C", 0.3333, 0.0, 0.4964], ["C", 0.1667, 0.1667, 0.4964], ["C", 0.3333, 0.5, 0.4964], ["C", 0.5, 0.8333, 0.4964], ["C", 0.5, 0.3333, 0.4964], ["C", 0.6667, 0.6667, 0.4964], ["C", 0.8333, 0.0, 0.4964], ["C", 0.6667, 0.1667, 0.4964], ["C", 0.8333, 0.5, 0.4964], ["C", 0.0, 0.8333, 0.4964], ["C", 0.0, 0.3333, 0.4964], ["Si", 0.1667, 0.6667, 0.4533], ["Si", 0.3333, 0.0, 0.4533], ["Si", 0.1667, 0.1667, 0.4533], ["Si", 0.3333, 0.5, 0.4533], ["Si", 0.5, 0.8333, 0.4533], ["Si", 0.5, 0.3333, 0.4533], ["Si", 0.6667, 0.6667, 0.4533], ["Si", 0.8333, 0.0, 0.4533], ["Si", 0.6667, 0.1667, 0.4533], ["Si", 0.8333, 0.5, 0.4533], ["Si", 0.0, 0.8333, 0.4533], ["Si", 0.0, 0.3333, 0.4533], ["C", 1.0, 0.5, 0.4391], ["C", 0.1667, 0.8333, 0.4391], ["C", 0.0, 0.0, 0.4391], ["C", 0.1667, 0.3333, 0.4391], ["C", 0.3333, 0.6667, 0.4391], ["C", 0.3333, 0.1667, 0.4391], ["C", 0.5, 0.5, 0.4391], ["C", 0.6667, 0.8333, 0.4391], ["C", 0.5, 1.0, 0.4391], ["C", 0.6667, 0.3333, 0.4391], ["C", 0.8333, 0.6667, 0.4391], ["C", 0.8333, 0.1667, 0.4391], ["Si", 1.0, 0.5, 0.3958], ["Si", 0.1667, 0.8333, 0.3958], ["Si", 0.0, 0.0, 0.3958], ["Si", 0.1667, 0.3333, 0.3958], ["Si", 0.3333, 0.6667, 0.3958], ["Si", 0.3333, 0.1667, 0.3958], ["Si", 0.5, 0.5, 0.3958], ["Si", 0.6667, 0.8333, 0.3958], ["Si", 0.5, 1.0, 0.3958], ["Si", 0.6667, 0.3333, 0.3958], ["Si", 0.8333, 0.6667, 0.3958], ["Si", 0.8333, 0.1667, 0.3958], ["C", 0.1667, 0.6667, 0.3814], ["C", 0.3333, 0.0, 0.3814], ["C", 0.1667, 0.1667, 0.3814], ["C", 0.3333, 0.5, 0.3814], ["C", 0.5, 0.8333, 0.3814], ["C", 0.5, 0.3333, 0.3814], ["C", 0.6667, 0.6667, 0.3814], ["C", 0.8333, 0.0, 0.3814], ["C", 0.6667, 0.1667, 0.3814], ["C", 0.8333, 0.5, 0.3814], ["C", 0.0, 0.8333, 0.3814], ["C", 0.0, 0.3333, 0.3814], ["H", 0.1667, 0.6667, 0.357], ["H", 0.3333, 0.0, 0.357], ["H", 0.1667, 0.1667, 0.357], ["H", 0.3333, 0.5, 0.357], ["H", 0.5, 0.8333, 0.357], ["H", 0.5, 0.3333, 0.357], ["H", 0.6667, 0.6667, 0.357], ["H", 0.8333, 0.0, 0.357], ["H", 0.6667, 0.1667, 0.357], ["H", 0.8333, 0.5, 0.357], ["H", 0.0, 0.8333, 0.357], ["H", 0.0, 0.3333, 0.357], ["Si", 0.0049, 0.4993, 0.0011], ["Si", 0.1678, 0.8319, 0.9977], ["Si", 0.9985, 0.9968, 0.9989], ["Si", 0.1622, 0.3286, 0.0], ["Si", 0.3385, 0.6695, 0.9982], ["Si", 0.3345, 0.1677, 0.0005], ["Si", 0.4987, 0.4976, 0.9994], ["Si", 0.6695, 0.8352, 0.9998], ["Si", 0.4993, 0.9992, 1.0], ["Si", 0.6702, 0.3344, 0.0017], ["Si", 0.8351, 0.6608, 0.9986], ["Si", 0.8323, 0.1686, 0.0004], ["C", 0.1713, 0.6686, 0.0133], ["C", 0.332, 0.999, 0.0136], ["C", 0.1658, 0.1636, 0.0139], ["C", 0.3318, 0.4986, 0.013], ["C", 0.502, 0.8343, 0.0141], ["C", 0.5017, 0.3339, 0.0144], ["C", 0.668, 0.6646, 0.013], ["C", 0.8355, 0.0015, 0.0139], ["C", 0.6652, 0.1653, 0.0147], ["C", 0.8367, 0.4991, 0.015], ["C", 0.0005, 0.8312, 0.0127], ["C", 0.0003, 0.3321, 0.0151], ["Si", 0.168, 0.6675, 0.0569], ["Si", 0.3325, 0.9993, 0.0571], ["Si", 0.1661, 0.1656, 0.0573], ["Si", 0.3328, 0.5, 0.0569], ["Si", 0.5001, 0.8335, 0.0572], ["Si", 0.5003, 0.3337, 0.0576], ["Si", 0.6669, 0.666, 0.0568], ["Si", 0.8339, 0.0003, 0.0572], ["Si", 0.6662, 0.166, 0.0576], ["Si", 0.8339, 0.5, 0.0577], ["Si", 0.0001, 0.833, 0.0567], ["Si", 0.0001, 0.333, 0.0578], ["C", 0.1667, 0.5, 0.0718], ["C", 0.3333, 0.8333, 0.0718], ["C", 0.1667, 1.0, 0.0718], ["C", 0.3333, 0.3333, 0.0718], ["C", 0.5, 0.6667, 0.0718], ["C", 0.5, 0.1667, 0.0718], ["C", 0.6667, 0.5, 0.0718], ["C", 0.8333, 0.8333, 0.0718], ["C", 0.6667, 1.0, 0.0718], ["C", 0.8333, 0.3333, 0.0718], ["C", 0.0, 0.6667, 0.0718], ["C", 0.0, 0.1667, 0.0718], ["Si", 0.1667, 0.5, 0.115], ["Si", 0.3333, 0.8333, 0.115], ["Si", 0.1667, 1.0, 0.115], ["Si", 0.3333, 0.3333, 0.115], ["Si", 0.5, 0.6667, 0.115], ["Si", 0.5, 0.1667, 0.115], ["Si", 0.6667, 0.5, 0.115], ["Si", 0.8333, 0.8333, 0.115], ["Si", 0.6667, 1.0, 0.115], ["Si", 0.8333, 0.3333, 0.115], ["Si", 0.0, 0.6667, 0.115], ["Si", 0.0, 0.1667, 0.115], ["C", 0.1667, 0.6667, 0.1294], ["C", 0.3333, 0.0, 0.1294], ["C", 0.1667, 0.1667, 0.1294], ["C", 0.3333, 0.5, 0.1294], ["C", 0.5, 0.8333, 0.1294], ["C", 0.5, 0.3333, 0.1294], ["C", 0.6667, 0.6667, 0.1294], ["C", 0.8333, 0.0, 0.1294], ["C", 0.6667, 0.1667, 0.1294], ["C", 0.8333, 0.5, 0.1294], ["C", 0.0, 0.8333, 0.1294], ["C", 0.0, 0.3333, 0.1294], ["Si", 0.1667, 0.6667, 0.1725], ["Si", 0.3333, 0.0, 0.1725], ["Si", 0.1667, 0.1667, 0.1725], ["Si", 0.3333, 0.5, 0.1725], ["Si", 0.5, 0.8333, 0.1725], ["Si", 0.5, 0.3333, 0.1725], ["Si", 0.6667, 0.6667, 0.1725], ["Si", 0.8333, 0.0, 0.1725], ["Si", 0.6667, 0.1667, 0.1725], ["Si", 0.8333, 0.5, 0.1725], ["Si", 0.0, 0.8333, 0.1725], ["Si", 0.0, 0.3333, 0.1725], ["C", 1.0, 0.5, 0.1868], ["C", 0.1667, 0.8333, 0.1868], ["C", 0.0, 0.0, 0.1868], ["C", 0.1667, 0.3333, 0.1868], ["C", 0.3333, 0.6667, 0.1868], ["C", 0.3333, 0.1667, 0.1868], ["C", 0.5, 0.5, 0.1868], ["C", 0.6667, 0.8333, 0.1868], ["C", 0.5, 1.0, 0.1868], ["C", 0.6667, 0.3333, 0.1868], ["C", 0.8333, 0.6667, 0.1868], ["C", 0.8333, 0.1667, 0.1868], ["Si", 1.0, 0.5, 0.23], ["Si", 0.1667, 0.8333, 0.23], ["Si", 0.0, 0.0, 0.23], ["Si", 0.1667, 0.3333, 0.23], ["Si", 0.3333, 0.6667, 0.23], ["Si", 0.3333, 0.1667, 0.23], ["Si", 0.5, 0.5, 0.23], ["Si", 0.6667, 0.8333, 0.23], ["Si", 0.5, 1.0, 0.23], ["Si", 0.6667, 0.3333, 0.23], ["Si", 0.8333, 0.6667, 0.23], ["Si", 0.8333, 0.1667, 0.23], ["C", 0.1667, 0.6667, 0.2444], ["C", 0.3333, 0.0, 0.2444], ["C", 0.1667, 0.1667, 0.2444], ["C", 0.3333, 0.5, 0.2444], ["C", 0.5, 0.8333, 0.2444], ["C", 0.5, 0.3333, 0.2444], ["C", 0.6667, 0.6667, 0.2444], ["C", 0.8333, 0.0, 0.2444], ["C", 0.6667, 0.1667, 0.2444], ["C", 0.8333, 0.5, 0.2444], ["C", 0.0, 0.8333, 0.2444], ["C", 0.0, 0.3333, 0.2444], ["H", 0.1667, 0.6667, 0.2688], ["H", 0.3333, 0.0, 0.2688], ["H", 0.1667, 0.1667, 0.2688], ["H", 0.3333, 0.5, 0.2688], ["H", 0.5, 0.8333, 0.2688], ["H", 0.5, 0.3333, 0.2688], ["H", 0.6667, 0.6667, 0.2688], ["H", 0.8333, 0.0, 0.2688], ["H", 0.6667, 0.1667, 0.2688], ["H", 0.8333, 0.5, 0.2688], ["H", 0.0, 0.8333, 0.2688], ["H", 0.0, 0.3333, 0.2688], ["Sc", 0.8042, 0.0615, 0.8038], ["O", 0.8386, 0.6613, 0.663], ["O", 0.5811, 0.6396, 0.858], ["O", 0.1628, 0.8481, 0.6618], ["O", 0.4034, 0.2464, 0.9054], ["Sc", 0.5152, 0.6906, 0.6904], ["Sc", 0.7001, 0.8737, 0.8814], ["O", 0.1681, 0.8303, 0.9594], ["O", 0.1279, 0.9097, 0.8979], ["O", 0.266, 0.9142, 0.844], ["O", 0.6771, 0.3366, 0.9638], ["O", 0.7203, 0.6428, 0.7893], ["Zr", 0.7403, 0.6008, 0.8755], ["O", 0.1183, 0.2152, 0.9055], ["O", 0.151, 0.5945, 0.7757], ["O", 0.3611, 0.9369, 0.7755], ["Zr", 0.5463, 0.9311, 0.7498], ["O", 0.3074, 0.9834, 0.7157], ["O", 0.563, 0.119, 0.8494], ["O", 0.6621, 0.8611, 0.777], ["O", 0.9485, 0.016, 0.7803], ["O", 0.5631, 0.3047, 0.774], ["O", 0.6662, 0.3325, 0.6648], ["Zr", 0.5727, 0.4833, 0.7531], ["O", 0.9181, 0.6233, 0.9038], ["Sc", 0.3224, 0.3449, 0.6955], ["O", 0.9006, 0.7386, 0.8501], ["O", 0.0025, 0.7726, 0.7768], ["O", 0.1462, 0.3051, 0.9625], ["O", 0.8416, 0.1598, 0.664], ["O", 0.9965, 0.0012, 0.6623], ["Sc", 0.9474, 0.1341, 0.9362], ["Sc", 0.1736, 0.7699, 0.7567], ["Sc", 0.9923, 0.3273, 0.6931], ["O", 0.1693, 0.393, 0.7243], ["Sc", 0.4366, 0.9371, 0.8197], ["O", 0.1959, 0.1567, 0.7206], ["Zr", 0.8635, 0.4523, 0.933], ["O", 0.2283, 0.6904, 0.8917], ["O", 0.3593, 0.7494, 0.7316], ["Sc", 0.5414, 0.6796, 0.9361], ["O", 0.476, 0.9907, 0.6646], ["Sc", 0.5156, 0.1724, 0.6901], ["O", 0.8357, 0.423, 0.7933], ["O", 0.3468, 0.1848, 0.9626], ["Sc", 0.9923, 0.8203, 0.9341], ["O", 0.8487, 0.6468, 0.9613], ["O", 0.9122, 0.2446, 0.7756], ["Sc", 0.7586, 0.2791, 0.7571], ["Sc", 0.2925, 0.5427, 0.755], ["Sc", 0.3684, 0.6306, 0.8708], ["O", 0.8329, 0.1801, 0.9632], ["Sc", 0.602, 0.2826, 0.8192], ["O", 0.8118, 0.0774, 0.8972], ["Sc", 0.3594, 0.0961, 0.871], ["O", 0.5076, 0.7968, 0.9025], ["O", 0.6432, 0.8664, 0.7176], ["O", 0.4801, 0.3075, 0.72], ["O", 0.5966, 0.1185, 0.7293], ["Sc", 0.3149, 0.3462, 0.8121], ["O", 0.6813, 0.3077, 0.9066], ["Sc", 0.1263, 0.9794, 0.6936], ["Zr", 0.8548, 0.8198, 0.7596], ["Sc", 0.7512, 0.2105, 0.8772], ["O", 0.0101, 0.4962, 0.9639], ["Sc", 0.0607, 0.3113, 0.8748], ["O", 0.3601, 0.6862, 0.9605], ["O", 0.9909, 0.9898, 0.9602], ["O", 0.1688, 0.3692, 0.7859], ["O", 0.631, 0.0851, 0.7908], ["O", 0.3322, 0.1716, 0.6652], ["Zr", 0.8847, 0.569, 0.6977], ["O", 0.748, 0.7501, 0.9087], ["O", 0.7326, 0.9166, 0.837], ["O", 0.2181, 0.4338, 0.8453], ["O", 0.9921, 0.4955, 0.6647], ["O", 0.72, 0.4524, 0.8447], ["O", 0.4469, 0.5259, 0.7864], ["O", 0.4845, 0.4907, 0.9613], ["Zr", 0.5075, 0.1774, 0.9355], ["O", 0.4339, 0.0158, 0.9051], ["Zr", 0.0763, 0.1983, 0.7537], ["O", 0.6717, 0.8364, 0.963], ["Sc", 0.3434, 0.8251, 0.929], ["O", 0.946, 0.3672, 0.9012], ["O", 0.488, 0.0038, 0.9623], ["Sc", 0.3678, 0.1361, 0.7514], ["O", 0.1639, 0.334, 0.6645], ["O", 0.3458, 0.682, 0.6648], ["O", 0.26, 0.1985, 0.7778], ["O", 0.3729, 0.5088, 0.9071], ["Sc", 0.8817, 0.6167, 0.8111], ["Sc", 0.2881, 0.8115, 0.6902], ["O", 0.0415, 0.5933, 0.8339], ["Zr", 0.1031, 0.7514, 0.8687], ["O", 0.7579, 0.6024, 0.7307], ["Sc", 0.8277, 0.9833, 0.6911], ["O", 0.9213, 0.1497, 0.7199], ["O", 0.6712, 0.8287, 0.6614], ["O", 0.4506, 0.5378, 0.7249], ["O", 0.9053, 0.2487, 0.8403], ["O", 0.8656, 0.392, 0.7196], ["O", 0.4283, 0.7524, 0.8294], ["Sc", 0.5942, 0.7205, 0.8143], ["O", 0.937, 0.8962, 0.7185], ["Zr", 0.0292, 0.4266, 0.8069], ["Zr", 0.305, 0.3304, 0.931], ["O", 0.4844, 0.5073, 0.6648], ["O", 0.4075, 0.2487, 0.8356], ["O", 0.0818, 0.7105, 0.714]]}, "definitions": "The barrier for holes is the channel's valence edge less the insulator's, and that for electrons is the insulator's conduction edge less the channel's. By our own rule, the glass's valence edge passes over one filled level for every 20 anions, which in oxides usually puts it 0.2 to 0.7 eV under the highest, and with nitrogen can put it further. Its conduction edge passes over up to as many empty levels that are spread over fewer than ten atoms.", "run_times": ["r²SCAN and HSE06 on the channel's crystal (8 atoms): 8 s on 16 vCPUs (Intel Xeon).", "melt, quench and vibrations of the glass with PET-MAD, 6 runs (106 atoms): 1,448 to 1,593 s each on 4 vCPUs (AMD EPYC, Intel Xeon).", "r²SCAN relaxation of the glass in the DFT code, 6 runs (106 atoms): 140 to 406 s each on 16 vCPUs (AMD EPYC, Intel Xeon).", "levels of the glass in the DFT code, once with HSE06 and twice with dielectric-dependent PBE0, 6 runs (106 atoms): 230 to 471 s each on 16 vCPUs (AMD EPYC, Intel Xeon).", "melt and quench of the insulator on the channel with PET-MAD, 10 runs (278 atoms): 584 to 1,831 s each on 16 vCPUs (AMD EPYC, Intel Xeon).", "r²SCAN relaxation of the stack in the DFT code, 10 runs (374 atoms): 157 to 409 s each on 16 vCPUs (AMD EPYC)."]}